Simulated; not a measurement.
{"formula": "ZnS", "space_group": "F-43m", "property": "the elastic constants, and the bulk, shear and Young's moduli", "method": {"name": "small strains, starting from the crystal as relaxed in vdW-DF-cx", "program": "VASP 6.6.1", "run_in": "vdW-DF-cx", "as_run": ["VASP strained the relaxed crystal, in vdW-DF-cx."], "in_general": "The cell is strained slightly along each independent direction, its atoms are relaxed, and the elastic constants are read from the stresses, in the ground state's own method and magnetic order. The moduli are Hill's means for a dense polycrystal at 0 K. They say how a perfect crystal gives at first, and nothing of when it yields or breaks. Our DFT code, VASP or ABINIT gives the forces and stresses, and our own scripts fit the constants to them. Outside our DFT code they also relax the atoms, and they correct VASP's stress for its cutoff."}, "notes": ["VASP strained the relaxed crystal, in vdW-DF-cx."], "values": {"bulk_modulus_in_GPa": 77, "shear_modulus_in_GPa": 33, "Young's_modulus_in_GPa": 87}, "structure": {"cell": {"a": 5.373}, "sites": [["Zn", "4a", 0, 0, 0], ["S", "4c", 0.25, 0.25, 0.25]], "relaxed_in": "vdW-DF-cx", "starting_structure": "a measured one from the Crystallography Open Database"}, "notes_on_the_results": {"notes": ["Elastic constants in GPa (atoms relaxed under strains of about 1%): C₁₁ = 104, C₁₂ = 64.1, C₄₄ = 47.2.", "A polycrystal, by Hill's mean: bulk modulus 77.3 GPa, shear modulus 33.3 GPa, Young's modulus 87.3 GPa, Poisson's ratio 0.31."]}, "run_times": {"this_calculation": ["The learned potential PET-OMat, finite-difference Hessian to precondition DFT's relaxation, 2 runs (2 atoms): 11 s each on 4 vCPUs (AMD EPYC).", "VASP, vdW-DF-cx relaxation in a fixed cell for the elastic constants, 2 runs (2 atoms, 8×8×8 k-mesh, 2 steps): 22 to 75 s each on 16 vCPUs.", "Together these used 27 vCPU-minutes."]}}